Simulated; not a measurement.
{"material": "amorphous Si₇₂Ca₂₈ oxide", "nominal_atomic_percent": {"Ca": 10.29, "O": 63.24, "Si": 26.47}, "how_its_cells_were_made": "The learned potential PET-MAD-S 1.6 cooled 6 melts of about 98 atoms (starting temperature 4000 to 4400 K) at 87 to 96 K/ps, with its pressure corrected to DFT's, to 45% of their starting temperature, and then to 300 K in a few ps. VASP, in r²SCAN+rVV10 without spin, then relaxed each glass's atoms and volume at 0 K. Springs kept the hot anions from pairing. So fast a quench leaves more disorder than a real glass has, and the composition may really crystallise or unmix.", "cell": "Number 5 of 6. One cell's values scatter about the glass's.", "atoms_in_the_cell": {"Ca": 10, "O": 62, "Si": 26}, "structure": {"method": "A learned potential's quench, last relaxed in r²SCAN+rVV10 by our DFT code.", "cubic_cell_side_angstrom": 11.089, "positions_angstrom": {"Ca": [[0.66, 4.18, 6.49], [2.01, 6.52, 1.61], [10.61, 4.24, 0.47], [3.81, 4.6, 7.74], [0.43, 1.16, 3.07], [3.46, 9.84, 1.67], [10.08, 2.13, 8.6], [8.87, 2.95, 5.26], [3.45, 0.56, 8.48], [6.76, 3.05, 8.62]], "O": [[3.63, 6.7, 3.8], [0.36, 10.56, 5.93], [6.08, 7.45, 8.84], [6.9, 0.81, 3.86], [8.45, 3.02, 10.28], [1.85, 9.28, 8.66], [3.35, 8.22, 6.63], [4.36, 9.27, 8.69], [10.41, 8.84, 4.22], [6.68, 2.88, 6.17], [0.42, 7.88, 6.35], [11.07, 10.79, 1.22], [7.02, 9.74, 8.09], [2.68, 5.14, 5.89], [9.16, 6.98, 7.19], [0.2, 11.04, 9.67], [1.53, 1.17, 7.72], [2.85, 6.83, 8.83], [1.27, 5.63, 10.81], [4.4, 1.82, 5.01], [9.03, 0.46, 10.79], [7.68, 5.45, 8.69], [3.3, 10.75, 5.81], [5.35, 4.84, 9.3], [8.11, 9.63, 3.42], [1.92, 8.93, 4.57], [5.84, 7.54, 2.44], [10.58, 4.52, 4.65], [3.99, 0.14, 10.72], [9.49, 0.87, 4.0], [11.07, 2.13, 10.93], [9.57, 4.21, 7.47], [1.73, 4.46, 8.48], [10.96, 5.74, 2.18], [7.0, 4.82, 3.48], [9.81, 8.45, 1.79], [4.48, 4.34, 4.14], [10.62, 2.03, 6.38], [7.81, 1.79, 1.55], [5.8, 0.45, 6.82], [8.5, 7.01, 3.78], [1.92, 4.83, 3.39], [6.51, 6.43, 0.03], [3.97, 7.45, 0.7], [4.54, 9.0, 4.3], [6.13, 9.69, 10.54], [0.23, 6.59, 8.59], [5.61, 2.7, 2.49], [8.12, 1.15, 7.99], [0.06, 3.18, 2.45], [0.18, 8.67, 10.71], [4.53, 2.47, 7.62], [8.09, 10.63, 5.85], [1.71, 1.6, 5.09], [5.0, 5.16, 1.71], [6.08, 6.89, 4.92], [5.72, 0.15, 1.59], [7.88, 5.31, 5.86], [2.9, 0.36, 3.19], [1.48, 8.74, 1.85], [6.49, 1.26, 10.42], [10.31, 9.03, 8.33]], "Si": [[5.3, 6.67, 1.12], [1.52, 5.84, 9.26], [3.3, 9.2, 5.35], [0.23, 4.58, 3.23], [8.24, 11.02, 4.28], [0.38, 9.49, 9.34], [3.14, 5.22, 4.38], [10.64, 0.62, 11.01], [5.38, 1.96, 6.31], [5.54, 4.24, 2.94], [7.34, 11.08, 7.22], [6.49, 1.35, 2.4], [0.47, 9.09, 5.28], [6.37, 6.02, 9.54], [3.14, 0.88, 4.67], [7.99, 1.69, 11.02], [7.42, 6.04, 4.49], [0.77, 1.01, 6.35], [8.6, 5.47, 7.33], [5.05, 7.52, 3.85], [10.56, 7.61, 7.61], [9.17, 8.41, 3.28], [5.54, 0.05, 11.03], [3.1, 8.32, 8.24], [0.09, 9.1, 1.2], [5.95, 9.04, 9.05]]}}, "density": {"method": "The volume that VASP's r²SCAN+rVV10 gave after the learned potential's quench.", "known_error": "It was 4% from the measured density (root mean square) in 45 oxide glasses and dense films.", "g_per_cm3": 2.59}, "thermal_conductivity": {"method": "Calculated by the harmonic theory of Allen and Feldman, in r²SCAN+rVV10 without spin, by our plane-wave PAW DFT code. That relaxed the cell's atoms again at its volume, to 0.003 eV/Å, and found its force constants by perturbation theory, at 500 eV and Γ. They were interpolated to 4×4×4 wavevectors, with the long-ranged forces of the Born charges. A mode's diffusivity sums its couplings to the others by the heat flux, and we gave that sum's delta function a Gaussian's standard deviation of 1.4 meV, which is four spacings of the lower half of the modes. The modes have Bose–Einstein statistics, and the structure is frozen at every temperature. Anharmonicity, the long free paths of sound waves, any electrons' heat and a film's interfaces are left out.", "known_error": "It usually reads low, and it failed its check on films. For about 55 bulk oxide glasses at room temperature, it gave a median 0.8 of the measured value, and 0.65 to 1.1 for eight in ten. About a quarter of those were measured as diffusivities, which we multiplied by our own heat capacities. For 19 oxide and nitride films the median was 0.8 too, but that range was 0.5 to 1.6, and it predicted the changes between one laboratory's films no better than assuming none. In–Zn and In–Ga–Zn oxides read 0.45 to 0.75, and no oxide of Hf or Zr could be checked. Other temperatures are nearly unchecked, and the cold values can be much lower still, as Si₃N₄'s was at 100 K.", "at_300_k_w_per_m_k": 0.808, "along_x_y_and_z_at_300_k_w_per_m_k": [0.835, 0.704, 0.884], "by_temperature_w_per_m_k": {"100 K": 0.429, "150 K": 0.581, "200 K": 0.682, "250 K": 0.754, "300 K": 0.808, "400 K": 0.882, "500 K": 0.929, "600 K": 0.96}}, "dielectric_response": {"method": "Perturbation theory in r²SCAN+rVV10 by our DFT code, on a shifted 2×2×2 mesh, with the ions' part from the harmonic modes at Γ. One soft mode can dominate that part in a cell.", "known_error": "These weren't themselves checked against measurements. In 356 oxide cells both constants were a median 2% above those of a method in VASP, whose static constant erred by about 25% against measured oxides. That one was 1.6 to 1.8 times too high for five of nine films with much La or Zr, and only 0.4 to 0.6 of the four highest measured constants, those of Nb₂O₅, SrTa₂O₆, LaLuO₃ and a bismuth borate.", "electronic_dielectric_constant": 2.45, "static_dielectric_constant": 6.22, "mean_born_charges_e": {"Ca": 2.33, "O": -1.69, "Si": 3.14}}, "run_times": ["r²SCAN+rVV10 relaxation, perturbation theory with a field and Allen–Feldman sums in our DFT code (98 atoms): 450 s on 16 vCPUs (AMD EPYC)."]}